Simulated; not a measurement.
{"formula": "Ti6Ni7Zn16", "space_group": "Fm-3m", "property": "relaxed structure and formation energy", "method": {"name": "r²SCAN", "program": "dft", "known_error": "On magnetic metals in our tests, it missed measured formation enthalpies by 0.08 eV per atom and volumes by 2% on average. Its competing phases and elements may have used one too. Put on one zero, their energies agreed within 0.13 meV per atom in nine of ten, but about one magnetic run in fifty ended in another state."}, "notes": ["The hull is built from a list of measured and predicted phases of these elements, in the same method. Most of those were relaxed by a learned potential and then loosely by DFT, which in a few left the potential's cell as it was.", "In our tests the cohesive energies of 22 transition metals missed by 0.4 eV per atom on average, and a compound carries its elements' errors in proportion.", "The states at the Fermi level are averaged over about 0.1 eV.", "A label such as Ni1 counts that element's sites, in the structure's order.", "The formation energy is relative to ω-Ti (lower in r²SCAN than its usual form), ferromagnetic fcc Ni and hcp Zn.", "Our list of phases has no other structure of this formula, so none was compared.", "r²SCAN can give a metal moments that are too large, or that the real one lacks, and can choose the wrong order."], "structure": {"cell": {"a": 11.633}, "sites": [["Ti", "24e", 0.3087, 0, 0], ["Ni", "4a", 0, 0, 0], ["Ni", "24d", 0, 0.25, 0.25], ["Zn", "32f", 0.119, 0.119, 0.119], ["Zn", "32f", 0.3358, 0.3358, 0.3358]], "relaxed_in": "r²SCAN", "before_relaxation": {"source": "a calculated one from the Materials Cloud three-dimensional crystals database, as copied in the data set Massive Atomic Diversity", "space_group": "Fm-3m", "cell": {"a": 11.561}, "sites": [["Ti", "24e", 0.2947, 0, 0], ["Ni", "4a", 0, 0, 0], ["Ni", "24d", 0, 0.25, 0.25], ["Zn", "32f", 0.1201, 0.1201, 0.1201], ["Zn", "32f", 0.3389, 0.3389, 0.3389]]}}, "values": {"formation_energy_eV_per_atom": -0.238, "energy_above_hull_meV_per_atom": 68, "cohesive_energy_eV_per_atom": 3.14, "band_gap_eV": 0.0, "states_at_fermi_level_per_eV_per_atom": 0.59, "unenhanced_sommerfeld_coefficient_mJ_per_K2_per_mol_of_atoms": 1.39, "density_g_per_cm3": 7.36, "volume_Å3_per_atom": 13.57, "magnetic_order": "ferromagnetic", "kind_of_order_is_decided_in_this_method": true, "net_moment_μB_per_formula_unit": 6.4, "dimensions_of_bonding": 3, "is_polar": false, "nearest_neighbours_Å": {"Ni–Zn": 2.38, "Ti–Zn": 2.72}, "neighbours": {"Ti": "8 Zn (4 at 2.72 and 4 at 2.95 Å), 4 Ni at 2.99 Å and 4 Ti at 3.15 Å", "Ni1": "8 Zn at 2.40 Å [cube]", "Ni2": "8 Zn (4 at 2.38 and 4 at 2.56 Å) and 4 Ti at 2.99 Å [icosahedron]", "Zn1": "4 Ni (1 at 2.40 and 3 at 2.56 Å), 6 Zn (3 at 2.63 and 3 at 2.77 Å) and 3 Ti at 2.95 Å", "Zn2": "3 Ni at 2.38 Å, 6 Zn (3 at 2.63 and 3 at 2.82 Å) and 3 Ti at 2.72 Å [icosahedron]"}, "lowest_mixture_of_other_formulas": [{"formula": "TiZn2", "space_group": "P6_3/mmc", "share_of_atoms": 0.36, "formation_energy_eV_per_atom": -0.29, "structure_is_from": "the Materials Project"}, {"formula": "TiNi2Zn", "space_group": "Fm-3m", "share_of_atoms": 0.347, "formation_energy_eV_per_atom": -0.41, "structure_is_from": "the Materials Project"}, {"formula": "Ni16Zn53", "space_group": "Cmce", "share_of_atoms": 0.292, "formation_energy_eV_per_atom": -0.201, "structure_is_from": "the Materials Project"}], "energy_above_that_mixture_meV_per_atom": 68}, "notes_on_the_results": {"notes": ["DFT reaches this structure both by itself and after a learned potential has taken the relaxation's first steps. No distortion of lower symmetry was looked for, except any that an order of spins or orbitals brings, so the crystal may be unstable against one."]}, "run_times": {"relaxation_and_ground_state": ["The learned potential PET-OMat, first guess at the structure, which DFT may not use (29 atoms): 11 s on 4 vCPUs (AMD EPYC).", "r²SCAN single point, 3 runs (29 atoms): from 21 s (5×5×5 k-mesh, light settings) to 34 s (3×3×3 k-mesh, spin-polarised) on 4 vCPUs (AMD EPYC), summing to 87 s.", "r²SCAN single point, 11 runs (spin-polarised): from 13 s (29 atoms, 108 k-points, light settings) to 8.4 min (116 atoms, 128 k-points) on 16 vCPUs (AMD EPYC), summing to 17 min.", "r²SCAN relaxation, 4 runs (spin-polarised): from 51 s (29 atoms, 4×4×4 k-mesh, 8 steps) to 5.8 min (116 atoms, 32 k-points, 5 steps) on 16 vCPUs (AMD EPYC), summing to 9.4 min.", "r²SCAN single point, 2 runs (spin-polarised, light settings): 52 s (29 atoms, 5×5×5 k-mesh) and 3.3 min (58 atoms, 54 k-points) on 16 vCPUs (AMD EPYC).", "r²SCAN single point, 2 runs (spin-polarised, light settings): 11 min (58 atoms, 54 k-points) and 25 min (116 atoms, 32 k-points) on 32 vCPUs (AMD EPYC).", "r²SCAN single point, with its SCF unconverged (116 atoms, 32 k-points, spin-polarised, light settings): 28 min on 16 vCPUs (AMD EPYC).", "r²SCAN single point with band energies (29 atoms, 8×8×8 k-mesh, bands at 29 k-points, spin-polarised): 39 s on 16 vCPUs (AMD EPYC).", "Together these used 35 vCPU-hours."]}}